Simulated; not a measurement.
{"formula": "La3CoAlS7", "space_group": "P6_3", "property": "vacancy", "of": {"defect": "Al vacancy", "charge": 0}, "method": {"name": "r²SCAN supercell, relaxed in a fixed cell", "program": "dft", "known_error": "In 25 pure metals the vacancy's energy was 0.3 eV from the measured one on average and up to 1.1 eV off, and five vacancies other than O's in compounds with a gap were 0.2 to 1.1 eV too low; no alloy or metallic compound was checked, and of magnetic compounds only two oxides, whose O vacancies were 0.3 and 0.9 eV too high."}, "notes": ["Only the neutral defect was calculated, though in a crystal with a gap a charged one may cost less.", "The remaining notes are on the crystal's structure and ground state.", "r²SCAN can choose the wrong magnetic order, or give one to a crystal that really has none."], "caution": "The crystal's structure or ground state is in some doubt; see the notes after the results.", "values": {"formation_energy_with_its_atom_put_in_its_element_eV": null, "element_as": null, "change_of_net_moment_muB": null}, "structure": {"cell": {"a": 10.153, "c": 6.127}, "sites": [["La", "6c", 0.1438, 0.3742, 0], ["Co", "2a", 0, 0, 0.292], ["Al", "2b", "1/3", "2/3", 0.4225], ["S", "2b", "1/3", "2/3", 0.7845], ["S", "6c", 0.0891, 0.2271, 0.5612], ["S", "6c", 0.1003, 0.5792, 0.2786]], "relaxed_in": "r²SCAN", "starting_structure": "a calculated one from the Materials Project"}, "ground_state": {"method": "r²SCAN", "program": "dft", "energy_above_hull_meV_per_atom": 7, "magnetic_order": "antiferromagnetic"}, "notes_on_the_results": {"notes": ["Its energy isn't settled. With the atom put back, the supercell doesn't return to the crystal's state, but stays 0.32 eV above it. It changes the moments of atoms over 5.4 Å away by up to 2.4 μB, so the supercell has left the crystal's magnetic state. In a supercell of 96 atoms that repeats every 10.2 Å, the calculation gave 5.80 eV for the vacancy on Al, against fcc Al (space group Fm-3m). Relaxed again without the vacancy, the supercell stays 0.32 eV above the undistorted crystal, so the vacancy is set against the undistorted one, with only 0.05 eV taken off for that. The cell's net moment changed by 5.00 μB. A lone vacancy's energy in this crystal may be very different, so nothing here counts as a value. A learned potential (PET-OMat) gave DFT its first guess. Eight further starting structures for DFT had a new bond between two of the vacancy's anions, or one anion moved into the empty site. Those gave no clearly lower form.", "The remaining notes are on the crystal's structure and ground state.", "In its magnetic order, a distortion shifts atoms by up to 0.04 Å, which is averaged out in the structure that is given.", "Without a U, the gap in r²SCAN of a compound with moments on an open d shell can be several times too narrow."]}, "run_times": {"this_property": ["The learned potential PET-OMat, relaxations of a supercell with a vacancy (95 atoms, 2 defect positions): 93 s on 16 vCPUs (Intel Xeon).", "r²SCAN relaxation in a fixed cell, 13 runs (9 k-points, spin-polarised): from 4.1 min (95 atoms, 8 steps) to 17 min (95 atoms, 13 steps) on 16 vCPUs (AMD EPYC), summing to 2.1 h.", "r²SCAN single point, 9 runs (spin-polarised): from 23 s (48 atoms, 18 k-points) to 14 min (95 atoms, 32 k-points) on 16 vCPUs (AMD EPYC), summing to 52 min.", "Together these used 47 vCPU-hours.", "Its runs, timed or not, include those on the perfect crystal, but not any shared ones behind its element's energy."]}}